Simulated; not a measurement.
{"series": "Capture at the levels of Al_Hf–W_Hf in monoclinic HfO₂", "what_changes": "the charge", "about": "These values are gathered from the members' own records, and the series may have further members that aren't given here. A pair of members is compared in the methods that have both. The methods disagree on it if two put it in opposite orders, each by more than any stated margin, and it's otherwise too close to tell if one is within that margin. Signs are counted likewise. A percentage is null where the mean size is within the margin. Agreement between methods doesn't show that they're right.", "quantities": [{"quantity": "the level above the valence band, in eV", "methods_and_checks": ["DFT, in supercells of 120 to 224 sites, with the screened hybrid HSE06, r²SCAN with 1/ε∞ of exact exchange (DD-r²SCAN), the middle-range hybrid HISS and plain r²SCAN. Each has its own band edges and its own curves, along the line between the two charges' minima. A small v is a vacancy. HSE06's levels passed their lab check, missing 55 measured ones, mostly in Si, Ge and GaN, by 0.13 eV on average (10% of the gap), while HISS's and r²SCAN's failed it. HSE06's differences within a host missed by 0.14 eV, nearly their own mean size, its only three in oxides were about 0.4 eV too shallow, and no gate oxide or silicon nitride was checked."], "members": [{"member": "(+1/0)", "note": "Its own record has further notes.", "HSE06": 3.18, "DD-r²SCAN": 3.51, "HISS": 3.53, "r²SCAN": 2.57}, {"member": "(0/-1)", "HSE06": 3.87, "DD-r²SCAN": 4.18, "HISS": 4.32, "r²SCAN": 3.17}], "agreement": {"margin": 0.03, "all methods": {"on_each_member's_sign": {"disagree": 0}, "on_each_pair's_order": {"disagree": 0}}, "DD-r²SCAN against HSE06": {"on_each_member's_sign": {"disagree": 0}, "on_each_pair's_order": {"disagree": 0}, "mean_difference": 0.32, "mean_absolute_difference_as_percent_of_the_mean_size": 9.1, "mean_absolute_difference_in_changes_between_members_as_percent_of_their_mean_size": 2.9}, "HISS against HSE06": {"on_each_member's_sign": {"disagree": 0}, "on_each_pair's_order": {"disagree": 0}, "mean_difference": 0.4, "mean_absolute_difference_as_percent_of_the_mean_size": 11.3, "mean_absolute_difference_in_changes_between_members_as_percent_of_their_mean_size": 14.5}, "r²SCAN against HSE06": {"on_each_member's_sign": {"disagree": 0}, "on_each_pair's_order": {"disagree": 0}, "mean_difference": -0.655, "mean_absolute_difference_as_percent_of_the_mean_size": 18.6, "mean_absolute_difference_in_changes_between_members_as_percent_of_their_mean_size": 13.0}}}, {"quantity": "the mean of the two charges' relaxation energies, in eV", "methods_and_checks": ["DFT, in supercells of 120 to 224 sites, with the screened hybrid HSE06, r²SCAN with 1/ε∞ of exact exchange (DD-r²SCAN), the middle-range hybrid HISS and plain r²SCAN. Each has its own band edges and its own curves, along the line between the two charges' minima. A small v is a vacancy. These missed their lab check: 20 in HSE06, mostly in GaN, were too large by 0.17 eV on average (53% of their mean), as an offset and not a factor, though changes within a host were good to 28%."], "members": [{"member": "(+1/0)", "note": "Its own record has further notes.", "HSE06": 0.91, "DD-r²SCAN": 0.95, "HISS": 0.99, "r²SCAN": 0.84}, {"member": "(0/-1)", "HSE06": 0.95, "DD-r²SCAN": 0.99, "HISS": 1.04, "r²SCAN": 0.87}], "agreement": {"margin": 0.03, "all methods": {"on_each_member's_sign": {"disagree": 0}, "on_each_pair's_order": {"agree": 0, "disagree": 0}}, "DD-r²SCAN against HSE06": {"on_each_member's_sign": {"disagree": 0}, "on_each_pair's_order": {"disagree": 0}, "mean_difference": 0.04, "mean_absolute_difference_as_percent_of_the_mean_size": 4.3, "mean_absolute_difference_in_changes_between_members_as_percent_of_their_mean_size": 0.0}, "HISS against HSE06": {"on_each_member's_sign": {"disagree": 0}, "on_each_pair's_order": {"disagree": 0}, "mean_difference": 0.085, "mean_absolute_difference_as_percent_of_the_mean_size": 9.1, "mean_absolute_difference_in_changes_between_members_as_percent_of_their_mean_size": 25.0}, "r²SCAN against HSE06": {"on_each_member's_sign": {"disagree": 0}, "on_each_pair's_order": {"agree": 0, "disagree": 0}, "mean_difference": -0.075, "mean_absolute_difference_as_percent_of_the_mean_size": 8.1, "mean_absolute_difference_in_changes_between_members_as_percent_of_their_mean_size": 25.0}}}, {"quantity": "the classical barrier to capturing an electron, in eV, where the level is in the gap and the curves give one under 2.5", "methods_and_checks": ["DFT, in supercells of 120 to 224 sites, with the screened hybrid HSE06, r²SCAN with 1/ε∞ of exact exchange (DD-r²SCAN), the middle-range hybrid HISS and plain r²SCAN. Each has its own band edges and its own curves, along the line between the two charges' minima. A small v is a vacancy. These missed their lab check: half of 16 in HSE06 were 0.12 to 2.3 eV where the measured activation energy is under 0.09, so a high one doesn't show that the real capture is slow."], "members": [{"member": "(+1/0)", "note": "Its own record has further notes. r²SCAN's rests on an extended curve."}, {"member": "(0/-1)", "r²SCAN": 0.09}]}, {"quantity": "the classical barrier to capturing a hole, in eV, where the level is in the gap and the curves give one under 2.5", "methods_and_checks": ["DFT, in supercells of 120 to 224 sites, with the screened hybrid HSE06, r²SCAN with 1/ε∞ of exact exchange (DD-r²SCAN), the middle-range hybrid HISS and plain r²SCAN. Each has its own band edges and its own curves, along the line between the two charges' minima. A small v is a vacancy. These missed their lab check: half of 16 in HSE06 were 0.12 to 2.3 eV where the measured activation energy is under 0.09, so a high one doesn't show that the real capture is slow."], "members": [{"member": "(+1/0)", "note": "Its own record has further notes."}, {"member": "(0/-1)", "note": "HSE06's is over 2.5. r²SCAN's rests on an extended curve."}]}]}